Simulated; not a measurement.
{"formula": "Hg7InS6Cl5", "space_group": "P-1", "property": "the band gap as a Kohn–Sham gap plus an explicit derivative discontinuity", "method": {"name": "the GLLB-SC potential, starting from the crystal as relaxed in r²SCAN+rVV10", "program": "GPAW 26.7.0", "run_in": "GLLB-SC", "in_general": "Kuisma and colleagues' potential (2010) models exact exchange, and jumps when an electron is added. It runs self-consistently on the ground state's structure, in any antiferromagnetic order, without spin–orbit coupling. Against measured gaps (Tran and Blaha's list, 2017), at measured cells, ours err by 0.35 eV without bias for 29 common s–p semiconductors. They average 0.8 eV too high for 19 wide-gap insulators, and 0.9 too low for four copper(I) compounds. GPAW gives the levels and the discontinuity, and our own scripts find the band edges. Any check in JDFTx uses pseudopotentials from an atomic solver of our own, since it can't read GPAW's files."}, "structure": {"cell": {"a": 7.41, "b": 10.382, "c": 13.747, "alpha": 108.74, "beta": 104.99, "gamma": 93.9}, "sites": [["Hg", "1a", 0, 0, 0], ["Hg", "1h", 0.5, 0.5, 0.5], ["Hg", "2i", 0.0277, 0.3893, 0.663], ["Hg", "2i", 0.2147, 0.368, 0.9444], ["Hg", "2i", 0.2887, 0.1239, 0.5617], ["Hg", "2i", 0.3125, 0.7139, 0.9404], ["Hg", "2i", 0.3703, 0.9571, 0.23], ["Hg", "2i", 0.3762, 0.4589, 0.2306], ["In", "2i", 0.1185, 0.8624, 0.6763], ["S", "2i", 0.0432, 0.4995, 0.8512], ["S", "2i", 0.1292, 0.2899, 0.5064], ["S", "2i", 0.1307, 0.8324, 0.0657], ["S", "2i", 0.3609, 0.6249, 0.3924], ["S", "2i", 0.3672, 0.2696, 0.0732], ["S", "2i", 0.396, 0.9311, 0.6015], ["Cl", "2i", 0.0261, 0.9215, 0.3282], ["Cl", "2i", 0.1372, 0.2059, 0.2489], ["Cl", "2i", 0.2611, 0.6454, 0.6687], ["Cl", "2i", 0.3226, 0.9748, 0.8674], ["Cl", "2i", 0.4829, 0.3191, 0.8301]], "relaxed_in": "r²SCAN+rVV10", "starting_structure": "a measured one from the Crystallography Open Database"}, "values": {"band_gap_in_GLLB-SC_in_eV": 2.77, "excess_of_the_least_direct_gap_over_the_band_gap_in_GLLB-SC_in_eV": 0.03}, "notes_on_the_results": {"notes": ["Band gap in GLLB-SC, by GPAW, on the structure that r²SCAN+rVV10 gave: 2.77 eV, indirect, from the zone-boundary point k = (0, 0.5, −0.5) to Γ. The least direct gap is 2.80 eV, at Γ. Here k is in the reciprocal axes of the conventional cell.", "The Kohn–Sham levels lie 1.96 eV apart, and the derivative discontinuity raises the empty ones by 0.81 eV.", "Band gap in r²SCAN+rVV10 itself, by our DFT code in the ground state: 1.86 eV, indirect, from the zone-boundary point k = (0, 0.5, −0.5) to Γ."]}, "run_times": {"this_calculation": ["GPAW, GLLB-SC ground state and band-edge search (38 atoms, 12 k-points): 2.3 h on 16 vCPUs (Intel Xeon)."]}}